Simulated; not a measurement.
{"formula": "Sc2WO6", "space_group": "P4_2/mnm", "property": "point defect", "of": {"defect": "interstitial Sc"}, "method": {"name": "HSE06 supercell at one k-point, with the atoms held where r²SCAN left them after a search in PBEsol, and corrected for its size", "program": "VASP 6.6.1, with our DFT code for the band gap and the permittivities, and pydefect 0.10.1 for the correction"}, "notes": ["Charges from +3 to +1 were calculated, in a supercell of 72 atoms whose images lie 9.5 Å apart. There, at one mean-value k-point, away from Γ, VASP relaxed eight defect structures with PBEsol, and then, with r²SCAN, the best at each charge that the defect held. A relaxation stops, often at its first step in the second functional, once it is predicted to gain under 4 meV more in the first or 8 meV in the second, and that gain is counted. One that runs out of steps may have up to 50 meV left. The size correction (after Kumagai and Oba) uses a static permittivity of 34.", "Where Sc has a partly filled d or f shell, its levels are less sure, since its structures and spins come from semilocal functionals, and a hybrid too can misplace such a shell.", "Each charge's spin was chosen at a k-point that splits degenerate levels, and in PBEsol unless another came close there, so a higher one may be the true one. Only its likeliest places were calculated, so a lower one may have been missed. Only the nearest neighbours are listed, so longer bonds may be left out.", "In such a compound of W, HSE06's gap may be too wide as well as too narrow, and the levels' depths err with it.", "The remaining notes are on the crystal's structure and ground state.", "The gap in r²SCAN is typically 20 to 30% too narrow, by our tests.", "With spin–orbit coupling a gap in r²SCAN is usually too narrow, so it needn't be nearer the real one than the gap without."], "caution": "Some of these results are doubtful; see the notes after them.", "values": {"host_band_gap_eV": 3.93, "stable_charges": [3, 2, 1, 0], "further_charges_may_be_stable": true, "transition_levels": [{"charges": "+3/+2", "above_valence_band_eV": 3.07, "below_conduction_band_eV": 0.86}, {"charges": "+2/+1", "above_valence_band_eV": 3.41, "below_conduction_band_eV": 0.52}, {"charges": "+1/0", "above_valence_band_eV": null, "below_conduction_band_eV": null}]}, "structure": {"cell": {"a": 4.755, "c": 9.333}, "sites": [["Sc", "4e", 0, 0, 0.3336], ["W", "2a", 0, 0, 0], ["O", "4f", 0.2875, 0.2875, 0], ["O", "8j", 0.3102, 0.3102, 0.347]], "relaxed_in": "r²SCAN", "starting_structure": "a calculated one from the Alexandria database"}, "ground_state": {"method": "r²SCAN", "program": "our DFT code", "energy_above_hull_meV_per_atom": 9, "magnetic_order": "none"}, "notes_on_the_results": {"notes": ["VASP then ran HSE06 on four of the defect's structures and on the perfect cell, with the atoms held. Those are the states that were stable in r²SCAN or might become so, with any other spin that lay lowest in PBEsol but that neither of the two could hold, and the hybrid hasn't tested any other charge. The valence-band top is the perfect cell's highest level, moved by r²SCAN's step from its k-point to the true top, and the gap of 3.9 eV is HSE06's by our DFT code. These values leave out spin–orbit coupling, which narrows the ground state's gap by 0.10 eV.", "As the Fermi level rises through the gap, the defect's charge goes from +3 to +2, then +1, then 0. (+3/+2) lies 3.07 eV above the valence-band top and 0.86 eV below the conduction-band bottom. (+2/+1) lies 3.41 eV above the valence-band top and 0.52 eV below the conduction-band bottom. (+1/0) isn't settled: at a charge of 0, its electron might trap itself in so polar a crystal, and no distortion that would trap it was calculated. It isn't known whether the defect can turn negative.", "Counting from the valence-band top, the study from r²SCAN's energies, in the same gap, has (+3/+2) at 2.95 eV; (+2/+1) unsettled at 3.43 eV; (+1/0) not settled. That study's energy at a charge of +2 isn't plain r²SCAN's, whose self-interaction tends to spread a carrier. The trapped electron's energy is taken from its orbital, as calculated in the same structure without that carrier.", "At a charge of +3, it has 6 O at 1.99 to 2.12 Å. At a charge of +2, with one unpaired electron and 76% of the atoms' spin on one W, it has 6 O at 1.99 to 2.21 Å. At a charge of +1, it has 6 O at 2.01 to 2.14 Å.", "With self-interaction taken out, the study in r²SCAN traps an electron 0.98 eV from the conduction-band bottom, at a charge of +2. Methods can differ by half an eV or more on such a carrier, even on one structure.", "The remaining notes are on the crystal's structure and ground state.", "The crystal lies 9 meV per atom above another structure of this formula, one built by analogy with a form of Sc₂TeO₆, in space group P321."], "on_the_method": {"known_error": "This sort of defect wasn't checked systematically, but donors' levels deeper than 0.1 eV were 0.3 eV from measured ones on average, and anion vacancies' 0.5 eV."}}, "run_times": {"this_property": ["Our DFT code, r²SCAN single point (18 atoms, 75 k-points): 6 s on 4 vCPUs (AMD EPYC).", "Our DFT code, HSE06 single point with band energies (18 atoms, 75 k-points, bands at 3 k-points): 92 s on 16 vCPUs (AMD EPYC).", "Our DFT code, r²SCAN single point with band energies (18 atoms, 108 k-points, bands at 4 k-points): 9 s on 4 vCPUs (AMD EPYC).", "Our DFT code, r²SCAN DFPT Γ-point phonons, permittivity and Born charges with their ground state (18 atoms, 64 k-points, further k-points of its own for the field's response): 36 s on 16 vCPUs (AMD EPYC).", "pydefect, finite-size charge corrections, 23 runs: 2 to 6 s each on 4 vCPUs, summing to 75 s.", "Its runs, timed or not, include those on the perfect crystal, and the semilocal search for the defect's structures."]}}